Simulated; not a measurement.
{"formula": "TlAsS2", "space_group": "P2_1/c", "property": "an insulator's gap by GW with its levels iterated, and r²SCAN's screening held", "method": {"name": "evGW₀, starting from the crystal as relaxed in r²SCAN+rVV10", "program": "VASP 6.6.1; our DFT code", "as_run": ["evGW₀, by VASP on top of our DFT code's G₀W₀, on the structure that r²SCAN+rVV10 relaxed in our DFT code, without spin–orbit coupling or phonons. The levels in G are iterated, while the orbitals and the screening stay r²SCAN's."], "by_quantity": ["band gap, least direct gap: evGW₀"], "in_general": "The quasiparticle levels are put back into the Green's function until they reproduce themselves, while the orbitals and the screening stay r²SCAN's. That suits s and p semiconductors, and fails where r²SCAN's bands are poor. Spin–orbit coupling and phonons are left out. On nine simple solids it missed measured gaps, with phonons' effect removed, by 0.1 eV on average and 0.4 at worst. Our DFT code calculates the first step and VASP the further cycles. Our own scripts extrapolate the first step in plane waves and k-points, add the cycles' change, and interpolate onto denser bands."}, "notes": ["evGW₀, by VASP on top of our DFT code's G₀W₀, on the structure that r²SCAN+rVV10 relaxed in our DFT code, without spin–orbit coupling or phonons. The levels in G are iterated, while the orbitals and the screening stay r²SCAN's."], "structure": {"cell": {"a": 6.097, "b": 11.36, "c": 12.3, "beta": 104.65}, "sites": [["Tl", "4e", 0.165, 0.1864, 0.0539], ["Tl", "4e", 0.2677, 0.5572, 0.8992], ["As", "4e", 0.2244, 0.6648, 0.1941], ["As", "4e", 0.4635, 0.0886, 0.8632], ["S", "4e", 0.1874, 0.5577, 0.6497], ["S", "4e", 0.2679, 0.0388, 0.681], ["S", "4e", 0.2788, 0.6851, 0.3754], ["S", "4e", 0.421, 0.2109, 0.3319]], "relaxed_in": "r²SCAN+rVV10", "starting_structure": "a measured one from the Crystallography Open Database"}, "values": {"band_gap_by_evGW₀_in_eV": 2.62, "least_direct_gap_by_evGW₀_in_eV": 2.81}, "notes_on_the_results": {"notes": ["Band gap by evGW₀: 2.62 eV, indirect, from a point near k = (0.42, 0.04, −0.42) to Γ. The least direct gap is 2.81 eV, at the zone-boundary point k = (0.5, 0, 0). Here k is in the reciprocal axes of the conventional cell.", "Between the two edge states r²SCAN gives a gap of 1.78 eV, one step of GW from it gives 2.51 and evGW₀ gives 2.62.", "One step keeps only the share Z of the correction, 0.76 at the top and 0.79 at the bottom, and iterating the levels restores part of the rest.", "Convergence: the first step is our DFT code's, extrapolated in its k-mesh and basis, with a remainder that is fitted to higher cutoffs in small cells. What the cycles add to it is VASP's, on 2 k-points with the screening cut off at 100 eV. The numerical error is about ±0.09 eV, its largest part from the first step's extrapolations.", "Spin–orbit coupling narrows r²SCAN's gap by 0.08 eV, which isn't included."], "on_the_method": {"caveats": ["The numerical error is about ±0.09 eV, its largest part from the first step's extrapolations."], "uncertainty_of_the_calculation": {"band gap": "0.09 eV"}}}, "run_times": {"this_calculation": ["Our DFT code, G₀W₀@r²SCAN quasiparticle energies with their ground state, 3 runs (32 atoms): from 25 s (2 k-points, 2,031 bands, 100 eV screening cutoff) to 60 s (2 k-points, 2,206 bands, 105 eV screening cutoff) on 16 vCPUs, summing to 2.4 min.", "Our DFT code, G₀W₀@r²SCAN quasiparticle energies with their ground state, 3 runs (32 atoms): from 85 s (2 k-points, 4,159 bands, 165 eV screening cutoff) to 6.3 min (2 k-points, 8,038 bands, 260 eV screening cutoff) on 60 vCPUs (AMD EPYC), summing to 9.2 min.", "Our DFT code, r²SCAN+rVV10 single point with band energies (32 atoms, 12 k-points, bands at 2 k-points): 8 s on 16 vCPUs (AMD EPYC).", "Our DFT code, r²SCAN single point (32 atoms, 12 k-points): 28 s on 4 vCPUs (Intel Xeon).", "Our DFT code, r²SCAN single point (32 atoms, 54 k-points): 21 s on 16 vCPUs (Intel Xeon).", "Our DFT code, r²SCAN single point with band energies, 3 runs (32 atoms, 12 k-points): from 12 s (bands at 17 k-points) to 46 s (bands at 63 k-points) on 16 vCPUs, summing to 84 s.", "Our DFT code, r²SCAN single point with band energies (32 atoms, 12 k-points, bands at 2 k-points): 29 s on 4 vCPUs (Intel Xeon).", "Our DFT code, r²SCAN+SOC single point with band energies (32 atoms, 12 k-points, with a search for the band edges over many further k-points): 65 s on 16 vCPUs (Intel Xeon)."]}}